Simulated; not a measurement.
{"formula": "FeScO3", "space_group": "R3c", "property": "magnetic ground state among collinear orders", "method": {"name": "r²SCAN+U (U = 2.5 eV on Fe)", "program": "dft", "known_error": "On oxides and halides with a U in our tests, it told rightly whether a magnet has a net moment or is an antiferromagnet in 158 of 184, missed measured ordered moments by 0.3 μB on average, and gave an order to 10 of 11 that really have none."}, "notes": ["The moments are spins alone, and a site's is that within a sphere whose radius is about 0.4 of its atom's shortest bond.", "The measured crystal that matches it was made under high pressure, and may be only metastable at normal pressure.", "Another structure of this formula, one from the Materials Project in space group P6_3cm, lies 8 meV per atom below the crystal.", "A real form can lie above another if it is made at high pressure or temperature. DFT can also misrank two forms, as r²SCAN puts rutile above anatase, and hcp Co above bcc.", "In our tests on oxides, the gap in r²SCAN with a U missed measured ones by 0.5 eV on average, and was about as often too wide as too narrow."], "caution": "Some of these results are doubtful; see the notes after them.", "structure": {"cell": {"a": 5.202, "c": 13.935}, "sites": [["Fe", "6a", 0, 0, 0], ["Sc", "6a", 0, 0, 0.2113], ["O", "18b", 0.0194, 0.3104, 0.1036]], "relaxed_in": "r²SCAN+U (U = 2.5 eV on Fe)", "starting_structure": "a measured one from the Crystallography Open Database"}, "values": {"magnetic_order": "antiferromagnetic", "kind_of_order_is_decided_in_this_method": true, "net_moment_μB_per_formula_unit": 0.0, "site_moments_μB": {"Fe": [3.91, -3.91], "O": [0.05, -0.05]}, "list_of_orders": [{"order": "the ground state's order (spins opposed in all of the Fe–Fe pairs at 3.81 Å and none at 5.21 Å)", "energy_meV_per_magnetic_atom": -158}, {"order": "spins opposed in 2/3 of the Fe–Fe pairs at 3.81 Å and 2/3 at 5.21 Å", "energy_meV_per_magnetic_atom": -105}, {"order": "spins opposed in half of the Fe–Fe pairs at 3.81 Å and none at 5.21 Å", "energy_meV_per_magnetic_atom": -81}, {"order": "spins opposed in half of the Fe–Fe pairs at 3.81 Å and 2/3 at 5.21 Å", "energy_meV_per_magnetic_atom": -80}, {"order": "parallel spins", "energy_meV_per_magnetic_atom": 0}]}, "measured": ["The measured magnetic order is antiferromagnetic, in a slightly canted G-type pattern, at 5 K (quoted by Lovesey and Khalyavin, arXiv:1612.07666, 2016).", "The measured ordered moment of its Fe atoms is about 3.71 μB, at 5 K (quoted by Lovesey and Khalyavin, arXiv:1612.07666, 2016).", "A real order can be non-collinear, or repeat over a longer distance than any of the few arrangements that are calculated.", "An ordered moment that is measured by neutrons includes the orbital part, and in an antiferromagnet is lowered by zero-point fluctuations of the spins, while a calculated one is the spin within a sphere."], "ground_state": {"method": "r²SCAN+U", "program": "dft", "energy_above_hull_meV_per_atom": 31}, "notes_on_the_results": {"notes": ["By their coarse meshes of k-points, the list's energies can be several meV off.", "Spins are opposed in all of the Fe–Fe pairs at 3.80 Å and in none at 5.20 Å. The spins form alternating (001) layers, 2.3 Å apart.", "This is the lowest state found from seven collinear starts. The list's distances and energies, per Fe, are from rougher runs with fewer k-points, on the structure relaxed from parallel spins. With the two compared states relaxed and with the full k-points, this state lies 165 meV per Fe below parallel spins. The list leaves out further states, from −53 up."]}}